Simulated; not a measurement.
{"formula": "KCuHfS3", "space_group": "Cmcm", "property": "infrared spectrum", "method": {"name": "r²SCAN, from the harmonic vibrations at Γ and the Born charges", "program": "dft", "known_error": "In our tests of r²SCAN on 200 measured infrared and Raman lines of 41 crystals, half of the frequencies were within 1.6% and nine in ten within 7%, soft ones worst, but no intensity was compared with a measurement."}, "notes": ["By symmetry, the optical modes are 5Ag + 4B1g + B2g + 5B3g, seen in Raman spectra alone; 6B1u + 6B2u + 4B3u, seen in infrared spectra alone; and 2Au, seen in neither.", "Only a few kinds of bond are examined in naming a mode's motion, so it may also stretch others.", "The lines are at their harmonic, transverse frequencies. Stability away from Γ wasn't calculated. Intensities are areas, averaged over directions and for a mole of the formula as it's written. A relative one has the largest as 100, and is null where symmetry forbids the line. Brackets give the direction of the field that is absorbed. Only the main shares of the kinetic energy are given.", "The values leave out spin–orbit coupling.", "The remaining notes are on the crystal's structure and ground state.", "r²SCAN puts Cu's and Ag's filled d levels too high, so such a compound's gap is typically 0.6 to 1.1 eV too narrow, and can close."], "values": {"infrared_active_lines": 16, "strongest_line_cm-1": 150, "its_intensity_km_per_mol": 1015, "total_intensity_km_per_mol": 2536, "highest_polar_longitudinal_frequency_cm-1": 325, "lines": [{"frequency_cm-1": 55, "symmetry": "Au", "relative_intensity": null, "raman_active": false, "kinetic_energy": "Hf 91%"}, {"frequency_cm-1": 57, "symmetry": "B1u (∥ c)", "relative_intensity": 8, "raman_active": false, "kinetic_energy": "Hf 59%, K 27%"}, {"frequency_cm-1": 68, "symmetry": "B3u (∥ a)", "relative_intensity": 8, "raman_active": false, "kinetic_energy": "Cu 51%, Hf 37%"}, {"frequency_cm-1": 76, "symmetry": "B1g", "relative_intensity": null, "raman_active": true, "kinetic_energy": "Cu 66%, K 22%"}, {"frequency_cm-1": 79, "symmetry": "Ag", "relative_intensity": null, "raman_active": true, "kinetic_energy": "Cu 62%, S 25%"}, {"frequency_cm-1": 83, "symmetry": "B1u (∥ c)", "relative_intensity": 22, "raman_active": false, "kinetic_energy": "Hf 47%, Cu 29%, S 24%"}, {"frequency_cm-1": 95, "symmetry": "B1u (∥ c)", "relative_intensity": 13, "raman_active": false, "kinetic_energy": "K 62%, Hf 19%"}, {"frequency_cm-1": 99, "symmetry": "B3u (∥ a)", "relative_intensity": 0, "raman_active": false, "kinetic_energy": "K 74%, Cu 19%"}, {"frequency_cm-1": 100, "symmetry": "B3g", "relative_intensity": null, "raman_active": true, "kinetic_energy": "K 100%"}, {"frequency_cm-1": 102, "symmetry": "B1g", "relative_intensity": null, "raman_active": true, "kinetic_energy": "K 77%, Cu 22%"}, {"frequency_cm-1": 110, "symmetry": "B2u (∥ b)", "relative_intensity": 0, "raman_active": false, "kinetic_energy": "Cu 56%, Hf 28%"}, {"frequency_cm-1": 119, "symmetry": "B3g", "relative_intensity": null, "raman_active": true, "kinetic_energy": "Cu 78%, S 22%"}, {"frequency_cm-1": 128, "symmetry": "Ag", "relative_intensity": null, "raman_active": true, "kinetic_energy": "K 85%"}, {"frequency_cm-1": 134, "symmetry": "B2u (∥ b)", "relative_intensity": 6, "raman_active": false, "kinetic_energy": "K 50%, Hf 37%"}, {"frequency_cm-1": 137, "symmetry": "B2u (∥ b)", "relative_intensity": 4, "raman_active": false, "kinetic_energy": "Hf 58%, K 38%"}, {"frequency_cm-1": 149, "symmetry": "Au", "relative_intensity": null, "raman_active": false, "kinetic_energy": "S 91%"}, {"frequency_cm-1": 150, "symmetry": "B3u (∥ a)", "relative_intensity": 100, "raman_active": false, "kinetic_energy": "S 77%"}, {"frequency_cm-1": 204, "symmetry": "B1u (∥ c)", "relative_intensity": 67, "raman_active": false, "kinetic_energy": "S 67%, Cu 27%"}, {"frequency_cm-1": 232, "symmetry": "B1g", "relative_intensity": null, "raman_active": true, "kinetic_energy": "S 97%"}, {"frequency_cm-1": 232, "symmetry": "B2g", "relative_intensity": null, "raman_active": true, "kinetic_energy": "S 100%"}, {"frequency_cm-1": 250, "symmetry": "B1u (∥ c)", "relative_intensity": 0, "raman_active": false, "kinetic_energy": "S 79%, Hf 21%"}, {"frequency_cm-1": 251, "symmetry": "Ag", "relative_intensity": null, "raman_active": true, "kinetic_energy": "S 74%, Cu 26%", "motion": "stretches Cu–S"}, {"frequency_cm-1": 260, "symmetry": "B3g", "relative_intensity": null, "raman_active": true, "kinetic_energy": "S 89%"}, {"frequency_cm-1": 267, "symmetry": "B1g", "relative_intensity": null, "raman_active": true, "kinetic_energy": "S 89%", "motion": "stretches Cu–S"}, {"frequency_cm-1": 267, "symmetry": "B3u (∥ a)", "relative_intensity": 0, "raman_active": false, "kinetic_energy": "S 88%", "motion": "stretches Cu–S"}, {"frequency_cm-1": 268, "symmetry": "B2u (∥ b)", "relative_intensity": 7, "raman_active": false, "kinetic_energy": "S 80%, Hf 19%"}, {"frequency_cm-1": 280, "symmetry": "B2u (∥ b)", "relative_intensity": 6, "raman_active": false, "kinetic_energy": "S 82%", "motion": "stretches Cu–S"}, {"frequency_cm-1": 291, "symmetry": "Ag", "relative_intensity": null, "raman_active": true, "kinetic_energy": "S 99%"}, {"frequency_cm-1": 302, "symmetry": "B2u (∥ b)", "relative_intensity": 4, "raman_active": false, "kinetic_energy": "S 90%", "motion": "stretches Cu–S"}, {"frequency_cm-1": 309, "symmetry": "B3g", "relative_intensity": null, "raman_active": true, "kinetic_energy": "S 90%", "motion": "stretches Cu–S"}, {"frequency_cm-1": 316, "symmetry": "B1u (∥ c)", "relative_intensity": 3, "raman_active": false, "kinetic_energy": "S 84%", "motion": "stretches Cu–S"}, {"frequency_cm-1": 330, "symmetry": "Ag", "relative_intensity": null, "raman_active": true, "kinetic_energy": "S 99%"}, {"frequency_cm-1": 344, "symmetry": "B3g", "relative_intensity": null, "raman_active": true, "kinetic_energy": "S 97%"}]}, "structure": {"cell": {"a": 3.724, "b": 14.103, "c": 9.748}, "sites": [["K", "4c", 0, 0.2556, 0.25], ["Cu", "4c", 0, 0.5358, 0.25], ["Hf", "4a", 0, 0, 0], ["S", "4c", 0, 0.9378, 0.25], ["S", "8f", 0, 0.3794, 0.5517]], "relaxed_in": "r²SCAN", "starting_structure": "a calculated one from the Materials Project"}, "ground_state": {"method": "r²SCAN", "program": "dft", "energy_above_hull_meV_per_atom": 0, "magnetic_order": "none"}, "notes_on_the_results": {"notes": ["The Born charges, as means over directions and each element's atoms, are 1.35 for K, −0.06 for Cu, 5.50 for Hf and −2.26 for S. A line's dipole needn't follow from the mean Born charges, since their principal values run from 1.04 to 1.85 for K, from −0.37 to 0.16 for Cu, from 2.02 to 7.28 for Hf and from −4.53 to −0.91 for S."]}, "run_times": {"this_property": ["r²SCAN DFPT Γ-point phonons, permittivity and Born charges with their ground state (12 atoms, 120 k-points, 810-point k-mesh for the density and further k-points of its own for the field's response): 3.4 min on 16 vCPUs (Intel Xeon)."]}}